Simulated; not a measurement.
{"formula": "Ni2InSnO6", "space_group": "R3", "property": "orbital make-up of the electronic states", "method": {"name": "r²SCAN+U (U = 2.4 eV on Ni), with Löwdin's projections of the states", "program": "our DFT code", "known_error": "In our tests on eleven compounds of Cr to Ni, VASP's U, which acts on other orbitals than our DFT code's, gave the d states 1 to 9 points more of the valence edge, in one made the lowest empty state another band's, and moved the d states' centre up by up to 0.4 eV and the anion's p down by up to 0.6 in the five where those were compared, while another choice of orbitals often changes a share by 10 to 60% of itself."}, "notes": ["Our DFT code projects the states on free atoms' orbitals, made orthogonal by Löwdin's method, and our own script averages over energy, so counts and shares are approximate.", "A shell's centre is the mean energy of the middle 80% of its filled states, over all its element's atoms, and its marks are the means around their 10% and 90% points. Its count includes its share of the bonds, so a formally empty shell has one too.", "What a shell has below the lowest energy that is counted, as in the 2s bands of N, O and F, is left out, so its count can be short.", "Energies are from the Fermi level, and states are counted down to −12 eV, or −17 for In 5s and Sn 5s. A shell may have gaps between its marks, so its centre is a mean and needn't be a level. Weight in a distant band can pull a mark far out, and the centre too.", "The U lowers the filled states of the shell that it acts on and raises the empty ones, so these figures depend on its size.", "Densities of states are of both spins, and are converged to about 5%, except beside narrow peaks and in dips. Those at the Fermi level are averaged over about 0.1 eV, so beside a steep edge they take in its tail.", "The rest of the states lies in shells that aren't named, such as most elements' outer s, or in no orbital, as between the atoms. Most metals' empty p shells aren't projected on, so their neighbours' counts and shares take in part of that weight.", "These states are calculated without spin–orbit coupling, which would split In 5p and Sn 5p.", "The remaining notes are on the crystal's structure and ground state.", "r²SCAN+U can choose the wrong magnetic order, or give one to a crystal that really has none."], "caution": "The crystal's structure or ground state is in some doubt; see the notes after the results.", "values": {"filled_shells": {"Ni 3d": {"electrons_per_atom": 8.1, "centre_eV": -3.29, "lower_mark_eV": -5.7, "upper_mark_eV": -1.4}, "In 5s": {"electrons_per_atom": 0.5, "centre_eV": -5.56, "lower_mark_eV": -7.3, "upper_mark_eV": -2.7}, "In 5p": {"electrons_per_atom": 0.7, "centre_eV": -4.2, "lower_mark_eV": -6.2, "upper_mark_eV": -1.9}, "Sn 5s": {"electrons_per_atom": 0.7, "centre_eV": -6.93, "lower_mark_eV": -7.8, "upper_mark_eV": -3.6}, "Sn 5p": {"electrons_per_atom": 0.9, "centre_eV": -4.59, "lower_mark_eV": -6.3, "upper_mark_eV": -2.2}, "O 2p": {"electrons_per_atom": 5.0, "centre_eV": -3.26, "lower_mark_eV": -6.1, "upper_mark_eV": -1.2}}, "states_at_the_fermi_level_per_eV_per_atom": 0.2, "mean_states_per_eV_per_atom_in_ranges_from_the_fermi_level": {"−1.5 to 0 eV": 0.47, "−0.3 to 0 eV": 0.24, "0 to 0.3 eV": 0.2, "0 to 1.5 eV": 0.067}, "shares_at_the_fermi_level_percent": {"O 2p": 68, "Ni 3d": 28, "the rest": 3}, "states_at_the_fermi_level_per_eV_per_atom_of_its_element": {"Ni 3d": 0.28, "In 5s": 0.001, "In 5p": 0.008, "Sn 5s": 0.001, "Sn 5p": 0.008, "O 2p": 0.23}}, "structure": {"cell": {"a": 5.208, "c": 13.928}, "sites": [["Ni", "3a", 0, 0, 0], ["Ni", "3a", 0, 0, 0.4967], ["In", "3a", 0, 0, 0.2083], ["Sn", "3a", 0, 0, 0.7015], ["O", "9b", 0.0148, 0.3119, 0.0931], ["O", "9b", 0.0238, 0.6353, 0.263]], "relaxed_in": "r²SCAN+U (U = 2.4 eV on Ni)", "starting_structure": "a calculated one from the Alexandria database"}, "ground_state": {"method": "r²SCAN+U", "program": "our DFT code", "energy_above_hull_meV_per_atom": 54, "magnetic_order": "ferromagnetic", "kind_of_order_is_decided_in_this_method": false}, "notes_on_the_results": {"notes": ["Within 1.5 eV of the Fermi level the density of states, per eV and atom and averaged over about 0.1 eV, is highest (1.10) at −1.40 eV. Within 1.5 eV of the Fermi level it is lowest (0.000) at +1.35 eV.", "The remaining notes are on the crystal's structure and ground state.", "The magnetic order is undecided, since the lowest states are too close to rank with confidence.", "The gap depends on the order: in r²SCAN+U and on the same k-points, another state, with opposed spins and no net moment, has a gap of 0.50 eV.", "The Ni ions lie on a symmetry axis and, by a rough count from the net moment, may have their d level partly filled, and no run started from a Jahn–Teller distortion that alternates from ion to ion. So r²SCAN+U could have missed a gap that needs such a distortion, or an order of the orbitals or charges.", "The electrons with a U may settle in several states, and this is the lowest that a search found in this cell.", "The crystal comes out as a metal with its U, which suits insulators: a U favours moments, and an order of charges or orbitals that would open a gap can be missed."]}, "run_times": {"this_property": ["Our DFT code, r²SCAN+U single point with density of states (10 atoms, 8×8×8 k-mesh, 15×15×15 k-mesh for the density of states, spin-polarised): 70 s on 16 vCPUs (AMD EPYC)."]}}